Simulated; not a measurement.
{"series": "Sn on C in 4H-SiC", "what_changes": "the dopant's concentration, and with it the shape of its ordered array", "about": "These values are gathered from the members' own records, and the series may have further members that aren't given here. A pair of members is compared in the methods that have both. The methods disagree on it if two put it in opposite orders, each by more than any stated margin, and it's otherwise too close to tell if one is within that margin. Signs are counted likewise. A percentage is null where the mean size is within the margin. Agreement between methods doesn't show that they're right.", "quantities": [{"quantity": "free electrons for each dopant, with holes negative", "methods_and_checks": ["Plane-wave PAW calculations in VASP 6.6.1 (our patched build) of ordered supercells with the undoped lattice, on r²SCAN's structures (with rVV10 in a layered host), with no spin–orbit coupling. Our own script unfolds their bands onto the host's."], "members": [{"member": "0.781% of the C sites (3.8×10²⁰ cm⁻³)", "note": "It takes the site C 2b, beside 4 Si (hexagonal). Another site or form lies close, and the other methods might prefer it. In r²SCAN, TASK and LAK other states lie between the host's edges, so the cell's own gap is narrower.", "r²SCAN": 0.0, "TASK": 0.0, "LAK": 0.0}, {"member": "1.56% of the C sites (7.6×10²⁰ cm⁻³)", "note": "It takes the site C 2b, beside 4 Si (hexagonal). Another site or form lies close, and the other methods might prefer it. In HSE06, r²SCAN, TASK and LAK other states lie between the host's edges, so the cell's own gap is narrower.", "HSE06": 0.0, "r²SCAN": 0.0, "TASK": 0.0, "LAK": 0.0}, {"member": "2.08% of the C sites (1.0×10²¹ cm⁻³)", "note": "It takes the site C 2b, beside 4 Si (hexagonal). Another site or form lies close, and the other methods might prefer it. In HSE06, r²SCAN, TASK and LAK a band edge isn't well defined.", "HSE06": 0.0, "r²SCAN": 0.0, "TASK": 0.0, "LAK": 0.0}, {"member": "2.78% of the C sites (1.3×10²¹ cm⁻³)", "note": "It takes the site C 2b, beside 4 Si (hexagonal). Another site or form lies close, and the other methods might prefer it. In HSE06, r²SCAN, TASK and LAK a band edge isn't well defined.", "HSE06": 0.0, "r²SCAN": 0.0, "TASK": 0.0, "LAK": 0.0}, {"member": "6.25% of the C sites (3.0×10²¹ cm⁻³)", "note": "It takes the site C 2b, beside 4 Si (hexagonal). The dopant's neighbours lie only 2.33 Å from the next dopant's, so this structure and its levels may be peculiar to this array. Another site or form lies close, and the other methods might prefer it. In HSE06, r²SCAN, TASK and LAK a band edge isn't well defined.", "HSE06": 0.0, "r²SCAN": 0.0, "TASK": 0.0, "LAK": 0.0}], "agreement": {"margin": 0.15, "all methods": {"on_each_member's_sign": {"agree": 0, "disagree": 0, "too_close_to_tell": 5}, "on_each_pair's_order": {"agree": 0, "disagree": 0, "too_close_to_tell": 10}}, "TASK against r²SCAN": {"on_each_member's_sign": {"agree": 0, "disagree": 0, "too_close_to_tell": 5}, "on_each_pair's_order": {"agree": 0, "disagree": 0, "too_close_to_tell": 10}, "mean_difference": 0.0, "mean_absolute_difference_as_percent_of_the_mean_size": null, "mean_absolute_difference_in_changes_between_members_as_percent_of_their_mean_size": null}, "LAK against r²SCAN": {"on_each_member's_sign": {"agree": 0, "disagree": 0, "too_close_to_tell": 5}, "on_each_pair's_order": {"agree": 0, "disagree": 0, "too_close_to_tell": 10}, "mean_difference": 0.0, "mean_absolute_difference_as_percent_of_the_mean_size": null, "mean_absolute_difference_in_changes_between_members_as_percent_of_their_mean_size": null}, "HSE06 against r²SCAN": {"on_each_member's_sign": {"agree": 0, "disagree": 0, "too_close_to_tell": 4}, "on_each_pair's_order": {"agree": 0, "disagree": 0, "too_close_to_tell": 6}, "mean_difference": 0.0, "mean_absolute_difference_as_percent_of_the_mean_size": null, "mean_absolute_difference_in_changes_between_members_as_percent_of_their_mean_size": null}}}, {"quantity": "the gap between the cell's own filled and empty bands, at the undoped lattice, in eV", "methods_and_checks": ["Plane-wave PAW calculations in VASP 6.6.1 (our patched build) of ordered supercells with the undoped lattice, on r²SCAN's structures (with rVV10 in a layered host), with no spin–orbit coupling. Our own script unfolds their bands onto the host's. It's over the k-points that were run, and counts the dopant's own bands. It's negative where they overlap, and isn't given where the carriers are clearly free or a band is partly filled."], "members": [{"member": "0.781% of the C sites (3.8×10²⁰ cm⁻³)", "note": "It takes the site C 2b, beside 4 Si (hexagonal). Another site or form lies close, and the other methods might prefer it. In r²SCAN, TASK and LAK other states lie between the host's edges, so the cell's own gap is narrower.", "r²SCAN": 1.544, "TASK": 1.783, "LAK": 1.841}, {"member": "1.56% of the C sites (7.6×10²⁰ cm⁻³)", "note": "It takes the site C 2b, beside 4 Si (hexagonal). Another site or form lies close, and the other methods might prefer it. In HSE06, r²SCAN, TASK and LAK other states lie between the host's edges, so the cell's own gap is narrower.", "HSE06": 1.947, "r²SCAN": 1.46, "TASK": 1.683, "LAK": 1.735}, {"member": "2.08% of the C sites (1.0×10²¹ cm⁻³)", "note": "It takes the site C 2b, beside 4 Si (hexagonal). Another site or form lies close, and the other methods might prefer it. In HSE06, r²SCAN, TASK and LAK a band edge isn't well defined.", "HSE06": 2.08, "r²SCAN": 1.59, "TASK": 1.806, "LAK": 1.844}, {"member": "2.78% of the C sites (1.3×10²¹ cm⁻³)", "note": "It takes the site C 2b, beside 4 Si (hexagonal). Another site or form lies close, and the other methods might prefer it. In HSE06, r²SCAN, TASK and LAK a band edge isn't well defined.", "HSE06": 1.645, "r²SCAN": 1.17, "TASK": 1.385, "LAK": 1.451}, {"member": "6.25% of the C sites (3.0×10²¹ cm⁻³)", "note": "It takes the site C 2b, beside 4 Si (hexagonal). The dopant's neighbours lie only 2.33 Å from the next dopant's, so this structure and its levels may be peculiar to this array. Another site or form lies close, and the other methods might prefer it. In HSE06, r²SCAN, TASK and LAK a band edge isn't well defined.", "HSE06": -0.84, "r²SCAN": -0.687, "TASK": -0.747, "LAK": -0.709}], "agreement": {"margin": 0.01, "all methods": {"on_each_member's_sign": {"agree": 5, "disagree": 0}, "on_each_pair's_order": {"agree": 9, "disagree": 0, "too_close_to_tell": 1}}, "TASK against r²SCAN": {"on_each_member's_sign": {"agree": 5, "disagree": 0}, "on_each_pair's_order": {"agree": 10, "disagree": 0}, "mean_difference": 0.167, "mean_absolute_difference_as_percent_of_the_mean_size": 14.8, "mean_absolute_difference_in_changes_between_members_as_percent_of_their_mean_size": 12.3}, "LAK against r²SCAN": {"on_each_member's_sign": {"agree": 5, "disagree": 0}, "on_each_pair's_order": {"agree": 9, "disagree": 0, "too_close_to_tell": 1}, "mean_difference": 0.217, "mean_absolute_difference_as_percent_of_the_mean_size": 17.5, "mean_absolute_difference_in_changes_between_members_as_percent_of_their_mean_size": 13.5}, "HSE06 against r²SCAN": {"on_each_member's_sign": {"agree": 4, "disagree": 0}, "on_each_pair's_order": {"agree": 6, "disagree": 0}, "mean_difference": 0.325, "mean_absolute_difference_as_percent_of_the_mean_size": 32.7, "mean_absolute_difference_in_changes_between_members_as_percent_of_their_mean_size": 27.3}}}, {"quantity": "the change in the gap between the host's band edges, at the undoped lattice, in eV", "methods_and_checks": ["Plane-wave PAW calculations in VASP 6.6.1 (our patched build) of ordered supercells with the undoped lattice, on r²SCAN's structures (with rVV10 in a layered host), with no spin–orbit coupling. Our own script unfolds their bands onto the host's. None of these functionals has the carriers' dynamical screening, which narrows a real doped crystal's gap, and only the hybrid has part of their exchange. The gap's narrowing by carriers missed our check: for Si in β-Ga₂O₃ and Zn in GaAs, HSE06 gave only about 12% of that inferred from measurements, and the meta-GGAs about 5%. For 11 isovalent dopants in tetrahedral hosts and In₂O₃, HSE06's change of gap, with the lattice free, always had the measured sign, and a median error of 0.02 eV, or 18% (15 to 34% in the meta-GGAs). It missed our check on the differences between one host's dopants. The array's shape matters. For 147 dopants in two shapes of cell, scaled to one concentration, r²SCAN's change of gap differed by a median of 0.012 eV (28% of it), and for one in ten by over 0.04 eV, or more than its own size. The edges are the host's own, at Γ and at M, and each is the mean of any states that the dopant splits, at one k-point of the cell. Its own states, a split-off one or another valley may lie further into the gap."], "members": [{"member": "0.781% of the C sites (3.8×10²⁰ cm⁻³)", "note": "It takes the site C 2b, beside 4 Si (hexagonal). Another site or form lies close, and the other methods might prefer it. In r²SCAN, TASK and LAK other states lie between the host's edges, so the cell's own gap is narrower.", "r²SCAN": 0.046, "TASK": 0.043, "LAK": 0.034}, {"member": "1.56% of the C sites (7.6×10²⁰ cm⁻³)", "note": "It takes the site C 2b, beside 4 Si (hexagonal). Another site or form lies close, and the other methods might prefer it. In HSE06, r²SCAN, TASK and LAK other states lie between the host's edges, so the cell's own gap is narrower.", "HSE06": 0.108, "r²SCAN": 0.106, "TASK": 0.1, "LAK": 0.086}, {"member": "2.08% of the C sites (1.0×10²¹ cm⁻³)", "note": "It takes the site C 2b, beside 4 Si (hexagonal). Another site or form lies close, and the other methods might prefer it. In HSE06, r²SCAN, TASK and LAK a band edge isn't well defined."}, {"member": "2.78% of the C sites (1.3×10²¹ cm⁻³)", "note": "It takes the site C 2b, beside 4 Si (hexagonal). Another site or form lies close, and the other methods might prefer it. In HSE06, r²SCAN, TASK and LAK a band edge isn't well defined."}, {"member": "6.25% of the C sites (3.0×10²¹ cm⁻³)", "note": "It takes the site C 2b, beside 4 Si (hexagonal). The dopant's neighbours lie only 2.33 Å from the next dopant's, so this structure and its levels may be peculiar to this array. Another site or form lies close, and the other methods might prefer it. In HSE06, r²SCAN, TASK and LAK a band edge isn't well defined."}], "agreement": {"margin": 0.01, "all methods": {"on_each_member's_sign": {"agree": 2, "disagree": 0}, "on_each_pair's_order": {"agree": 1, "disagree": 0}}, "TASK against r²SCAN": {"on_each_member's_sign": {"agree": 2, "disagree": 0}, "on_each_pair's_order": {"agree": 1, "disagree": 0}, "mean_difference": -0.0045, "mean_absolute_difference_as_percent_of_the_mean_size": 5.9, "mean_absolute_difference_in_changes_between_members_as_percent_of_their_mean_size": 5.0}, "LAK against r²SCAN": {"on_each_member's_sign": {"agree": 2, "disagree": 0}, "on_each_pair's_order": {"agree": 1, "disagree": 0}, "mean_difference": -0.016, "mean_absolute_difference_as_percent_of_the_mean_size": 21.1, "mean_absolute_difference_in_changes_between_members_as_percent_of_their_mean_size": 13.3}}}, {"quantity": "the change in the gap once the lattice is free, in eV", "methods_and_checks": ["Plane-wave PAW calculations in VASP 6.6.1 (our patched build) of ordered supercells with the undoped lattice, on r²SCAN's structures (with rVV10 in a layered host), with no spin–orbit coupling. Our own script unfolds their bands onto the host's. None of these functionals has the carriers' dynamical screening, which narrows a real doped crystal's gap, and only the hybrid has part of their exchange. The gap's narrowing by carriers missed our check: for Si in β-Ga₂O₃ and Zn in GaAs, HSE06 gave only about 12% of that inferred from measurements, and the meta-GGAs about 5%. For 11 isovalent dopants in tetrahedral hosts and In₂O₃, HSE06's change of gap, with the lattice free, always had the measured sign, and a median error of 0.02 eV, or 18% (15 to 34% in the meta-GGAs). It missed our check on the differences between one host's dopants. The array's shape matters. For 147 dopants in two shapes of cell, scaled to one concentration, r²SCAN's change of gap differed by a median of 0.012 eV (28% of it), and for one in ten by over 0.04 eV, or more than its own size. The edges are the host's own, at Γ and at M, and each is the mean of any states that the dopant splits, at one k-point of the cell. Its own states, a split-off one or another valley may lie further into the gap. To that is added the undoped host's change of gap, in r²SCAN, under the strain that would free the doped cell."], "members": [{"member": "0.781% of the C sites (3.8×10²⁰ cm⁻³)", "note": "It takes the site C 2b, beside 4 Si (hexagonal). Another site or form lies close, and the other methods might prefer it. In r²SCAN, TASK and LAK other states lie between the host's edges, so the cell's own gap is narrower.", "r²SCAN": 0.041, "TASK": 0.037, "LAK": 0.028}, {"member": "1.56% of the C sites (7.6×10²⁰ cm⁻³)", "note": "It takes the site C 2b, beside 4 Si (hexagonal). Another site or form lies close, and the other methods might prefer it. In HSE06, r²SCAN, TASK and LAK other states lie between the host's edges, so the cell's own gap is narrower.", "HSE06": 0.098, "r²SCAN": 0.096, "TASK": 0.09, "LAK": 0.076}, {"member": "2.08% of the C sites (1.0×10²¹ cm⁻³)", "note": "It takes the site C 2b, beside 4 Si (hexagonal). Another site or form lies close, and the other methods might prefer it. In HSE06, r²SCAN, TASK and LAK a band edge isn't well defined."}, {"member": "2.78% of the C sites (1.3×10²¹ cm⁻³)", "note": "It takes the site C 2b, beside 4 Si (hexagonal). Another site or form lies close, and the other methods might prefer it. In HSE06, r²SCAN, TASK and LAK a band edge isn't well defined."}, {"member": "6.25% of the C sites (3.0×10²¹ cm⁻³)", "note": "It takes the site C 2b, beside 4 Si (hexagonal). The dopant's neighbours lie only 2.33 Å from the next dopant's, so this structure and its levels may be peculiar to this array. Another site or form lies close, and the other methods might prefer it. In HSE06, r²SCAN, TASK and LAK a band edge isn't well defined."}], "agreement": {"margin": 0.01, "all methods": {"on_each_member's_sign": {"agree": 2, "disagree": 0}, "on_each_pair's_order": {"agree": 1, "disagree": 0}}, "TASK against r²SCAN": {"on_each_member's_sign": {"agree": 2, "disagree": 0}, "on_each_pair's_order": {"agree": 1, "disagree": 0}, "mean_difference": -0.005, "mean_absolute_difference_as_percent_of_the_mean_size": 7.3, "mean_absolute_difference_in_changes_between_members_as_percent_of_their_mean_size": 3.6}, "LAK against r²SCAN": {"on_each_member's_sign": {"agree": 2, "disagree": 0}, "on_each_pair's_order": {"agree": 1, "disagree": 0}, "mean_difference": -0.0165, "mean_absolute_difference_as_percent_of_the_mean_size": 24.1, "mean_absolute_difference_in_changes_between_members_as_percent_of_their_mean_size": 12.7}}}, {"quantity": "the lattice's mean linear strain over the dopants' density, in Å³", "methods_and_checks": ["r²SCAN in VASP 6.6.1 (our patched build): the stress of an ordered supercell, relaxed at the undoped lattice, over the host's stiffness. Against measured lattices, for 17 dopants in Si, Ge, diamond, GaAs, GaSb and two oxides, the median error in the strain over the dopants' density was 0.25 Å³, or 9%, with every sign right, which passed our check. In those oxides, Nb's in SrTiO₃ was 1% too large, and Sn's in In₂O₃ 37% too small. It has no layered host."], "members": [{"member": "0.781% of the C sites (3.8×10²⁰ cm⁻³)", "note": "It takes the site C 2b, beside 4 Si (hexagonal). Another site or form lies close, and the other methods might prefer it. In r²SCAN, TASK and LAK other states lie between the host's edges, so the cell's own gap is narrower.", "r²SCAN": 7.98}, {"member": "1.56% of the C sites (7.6×10²⁰ cm⁻³)", "note": "It takes the site C 2b, beside 4 Si (hexagonal). Another site or form lies close, and the other methods might prefer it. In HSE06, r²SCAN, TASK and LAK other states lie between the host's edges, so the cell's own gap is narrower.", "r²SCAN": 8.01}, {"member": "2.08% of the C sites (1.0×10²¹ cm⁻³)", "note": "It takes the site C 2b, beside 4 Si (hexagonal). Another site or form lies close, and the other methods might prefer it. In HSE06, r²SCAN, TASK and LAK a band edge isn't well defined.", "r²SCAN": 7.97}, {"member": "2.78% of the C sites (1.3×10²¹ cm⁻³)", "note": "It takes the site C 2b, beside 4 Si (hexagonal). Another site or form lies close, and the other methods might prefer it. In HSE06, r²SCAN, TASK and LAK a band edge isn't well defined.", "r²SCAN": 8.12}, {"member": "6.25% of the C sites (3.0×10²¹ cm⁻³)", "note": "It takes the site C 2b, beside 4 Si (hexagonal). The dopant's neighbours lie only 2.33 Å from the next dopant's, so this structure and its levels may be peculiar to this array. Another site or form lies close, and the other methods might prefer it. In HSE06, r²SCAN, TASK and LAK a band edge isn't well defined.", "r²SCAN": 7.52}]}]}